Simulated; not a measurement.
{"formula": "Na2CeMnSe4", "space_group": "P2/m", "property": "refractive index and optical absorption", "method": {"name": "r²SCAN by independent particles, moved to HSE06's gap, without excitons, local fields, phonons or spin–orbit coupling", "program": "dft", "known_error": "We have no test on magnets, and in our tests on 54 other crystals with direct gaps over 1.2 eV, it missed the refractive index measured below the gap by 3% on average."}, "notes": ["HSE06 can hold up moments and open a false gap in a compound that is really a metal, as many with one d electron or a mixed valence are.", "The onsets share the error of HSE06's gap. In our tests on eight chalcogenides of divalent manganese, HSE06 missed the measured gap by 0.3 eV on average, and was about 1 eV too narrow in the one oxide.", "The remaining notes are on the crystal's structure and ground state.", "r²SCAN leaves the 4f electron of trivalent Ce at the Fermi level, which can make an insulator a metal. A partly filled 4f shell has several states in r²SCAN, and a calculation can end in one that is up to 0.1 eV per atom above the lowest.", "r²SCAN can choose the wrong magnetic order, or give one to a crystal that really has none."], "caution": "Some of these results are doubtful; see the notes after them.", "values": {"refractive_index_at_long_wavelengths": 2.64, "electronic_permittivity": 6.97, "refractive_index_at_589_nm": 2.31, "refractive_index_at_589_nm_by_polarisation": {"at 9° from a": 2.09, "nearly perpendicular to the ab plane": 2.45, "along b": 2.54}, "birefringence_at_long_wavelengths": 0.439, "birefringence_at_589_nm": 0.451, "abbe_number": null, "onset_of_direct_absorption_at_1_per_μm_eV": 1.45, "onset_above_band_gap_eV": 0.21, "onset_of_direct_absorption_at_10_per_μm_eV": 1.69, "direct_absorption_at_589_nm_per_μm": 14, "efficiency_of_an_ideal_solar_cell_0.5_μm_thick_by_direct_absorption_percent": 28.4}, "structure": {"cell": {"a": 6.906, "b": 4.125, "c": 7.296, "beta": 108.8}, "sites": [["Na", "1a", 0, 0, 0], ["Na", "1e", 0.5, 0.5, 0], ["Ce", "1f", 0, 0.5, 0.5], ["Mn", "1g", 0.5, 0, 0.5], ["Se", "2m", 0.2517, 0, 0.7309], ["Se", "2n", 0.2687, 0.5, 0.2803]], "relaxed_in": "r²SCAN", "starting_structure": "a calculated one from the Alexandria database"}, "ground_state": {"method": "r²SCAN", "program": "dft", "energy_above_hull_meV_per_atom": 26, "magnetic_order": "antiferromagnetic"}, "notes_on_the_results": {"notes": ["Every transition is moved up by 0.90 eV, which makes the least direct gap 1.27 eV, as in HSE06. The band gap in HSE06 is 1.23 eV, and without phonons nothing is absorbed between the two.", "The transition across r²SCAN's least direct gap is weak: its Kane energy 2|p|²/m is 0.01 eV, as a mean over polarisations. That is summed over the 3 transitions within about 0.03 eV of the lowest. No transition at that point up to 3.0 eV higher has a mean Kane energy of 1 eV.", "Some polarisation reaches 1 per μm at 1.29 eV, and at 1.51 eV all of them do, a spread of 0.22 eV. The first polarisation lies along b and the last nearly perpendicular to the ab plane, 90° apart. In between, the strongest absorption falls back to 1.4 per μm, at 1.46 eV.", "Up to 8 eV, the mean ε₂, smoothed by 0.1 eV, has peaks of 4.8 at 1.8 eV, 4.4 at 3.9 eV, 6.2 at 4.5 eV and 7.6 at 7.1 eV.", "Light of 589 nm lies above the direct gap, so the index there is the real part of a complex one, which we haven't tested and which can change fast with the wavelength. The mean index rises by 0.1285 from 656 to 486 nm, for an Abbe number of 10.2, which doesn't count, since the crystal absorbs at or near those wavelengths.", "Sunlight (AM1.5G) offers 38.3 mA/cm² above the band gap of 1.23 eV, of which a film 500 nm thick on a mirror, with no reflection at its front, absorbs 33.0. With only the radiative loss of a perfect absorber with that gap, a film's efficiency would be 28.4%. That is as uncertain as the absorption near the edge.", "The shift exceeds the gap that it corrects, so the strength of the absorption near the edge is uncertain. Where that absorption is strong, the index is uncertain too, even at long wavelengths. In a magnet one shift for all transitions is crude, and those within an ion's own shell, which colour many such crystals, are missing. r²SCAN misplaces the f levels of Ce, so the transitions from or to them are unreliable.", "The remaining notes are on the crystal's structure and ground state.", "Without a U, the gap in r²SCAN of a compound with moments on an open d shell can be several times too narrow.", "Its Ce comes out tetravalent, with no moment, which is doubtful in a compound without N, O, F or Cl: in our tests Ce was trivalent in all 30 such compounds that had a gap and a measured structure, though most of their formulas ask for that. So the real crystal, if it exists, may have moments on Ce, and then a narrower gap or none, whatever the method's usual error."]}, "run_times": {"this_property": ["HSE06 single point with band energies (16 atoms, 20 k-points, bands at 7 k-points, spin-polarised): 9.0 min on 16 vCPUs (Intel Xeon).", "r²SCAN single point with independent-particle optics, 2 runs (16 atoms, 120 k-points, spin-polarised): 34 s (1 k-point for the optics, 55 empty bands) and 26 min (106 empty bands, k·p interpolation between the k-points) on 16 vCPUs (Intel Xeon).", "Together these used 9.5 vCPU-hours."]}}